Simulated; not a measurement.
{"material": "amorphous Ga₃₆Sn₃₅Zn₂₉ oxide", "family": "amorphous oxide semiconductors", "design": {"base": "Sn", "second": "Ga", "second_percent": 36, "third": "Zn", "third_percent": 29, "fourth": null, "fourth_percent": 0}, "nominal_atomic_percent": {"Ga": 14.23, "O": 60.47, "Sn": 13.83, "Zn": 11.46}, "method": "One cell of this glass, which learned potentials quenched from the melt and DFT then relaxed. One cell's values scatter about the glass's. Springs kept the hot anions from pairing. So fast a quench leaves more disorder than a real glass has, and the composition may really crystallise or unmix. VASP then calculated the cells in r²SCAN+rVV10 at one k-point, without spin. A cell counts as relaxed if no force is over 0.15 eV/Å. A learned potential proposes how the ions follow a strain or a field, and directions in which it slides are pinned. That can leave one cell's modulus a fifth too high. The moduli are Voigt's averages, an upper bound. Neighbours are counted within 1.32 times the cation's usual distance to its three nearest anions, and their means are over the cations. The mean bond length averages each kind of bond's median. The formation energy is from the elements' crystals and molecules, whose runs had their own cutoff and k-meshes, with no correction. The electrons' responses are plain r²SCAN's. ε∞ is from our DFT code, by perturbation theory on a 3×3×3 mesh, with the cells as VASP had relaxed them. The ions' part of κ is VASP's, with Born charges from a finite field at one k-point. The spectrum is VASP's, of independent electrons on a 3×3×3 mesh, with the empty bands raised by HSE06's shift. Tauc's line is fitted where α is 30,000 to 200,000 per cm, and no gap is given where it ends well below the cells' lowest transitions. The index is at 633 nm, from our DFT code's ε∞, with that spectrum's dispersion.", "check_against_measurements": {"summary": "Against measurements on dense films and bulk glasses of oxides and oxynitrides, this method's mean error, and its root-mean-square error in a change, were: density 1% low and 5% (45 cases); Young's modulus 18% low and 21% (29 cases); index 1% high and 3% (34 cases); dielectric constant κ 3% low and 37% (76 cases); Tauc gap 13% low and 23% (31 cases, and 1 with no value). Over amorphous materials of all sorts, they were 1% high and 2% for 50 bond lengths, and 1% high and 13% for 53 coordination numbers. No formation energy or thermal conductivity was compared. Those cases had ε∞ from VASP's finite field at one k-point, so the index and κ with our DFT code's ε∞ haven't been compared with measurements.", "properties": {"density": {"bar": "met", "least_change_taken_as_resolved": "12%"}, "Young's modulus": {"bar": "missed, with an error in a change of 21% (23% among films), against a bar of 11% and 64% for predicting no change", "least_change_taken_as_resolved": "26%"}, "refractive index": {"bar": "missed, with an error in a change of 4.1% among films, against a bar of 3.5% and 19% for predicting no change", "least_change_taken_as_resolved": "7%"}, "dielectric constant κ": {"bar": "missed, with an error in a change of 37% (45% among films), against a bar of 15% and 90% for predicting no change", "least_change_taken_as_resolved": "57%"}, "mean bond length": {"bar": "missed, with an error in a change of 2.7% among films, against a bar of 2% and 22% for predicting no change", "least_change_taken_as_resolved": "4%"}, "mean coordination number": {"bar": "missed, with an error in a change of 13% (15% among films), against a bar of 10% and 69% for predicting no change", "least_change_taken_as_resolved": "17%"}}}, "atoms_in_the_cell": {"Ga": 14, "O": 58, "Sn": 13, "Zn": 11}, "density_g_per_cm3": 5.889, "youngs_modulus_gpa": 129.881, "mean_coordination": 4.921, "mean_bond_length_angstrom": 1.985, "formation_energy_ev_per_atom": -1.813, "static_dielectric_constant": 13.361, "refractive_index": 2.045, "bulk_modulus_gpa": 112.08, "shear_modulus_gpa": 49.692, "electronic_dielectric_constant": 4.006, "hse06_gap_between_levels_at_gamma_ev": 2.703, "failures": [], "structure_from_the_learned_potential": {"cubic_cell_side_angstrom": 10.562, "positions_angstrom": {"Ga": [[0.152, 3.259, 4.606], [9.354, 6.508, 6.336], [5.782, 5.873, 3.496], [8.754, 6.7, 3.354], [4.08, 2.402, 9.679], [1.85, 5.117, 10.079], [7.212, 7.069, 0.642], [4.831, 0.021, 4.666], [7.437, 5.942, 8.696], [2.118, 2.553, 7.114], [3.06, 7.721, 4.28], [4.247, 7.538, 1.382], [0.987, 7.232, 1.595], [10.233, 1.821, 1.835]], "O": [[8.737, 5.158, 7.583], [8.91, 8.428, 3.979], [1.649, 5.365, 1.425], [8.779, 5.636, 4.855], [4.548, 9.033, 9.002], [0.682, 3.071, 2.815], [3.828, 1.313, 5.937], [5.297, 1.248, 8.723], [1.054, 1.952, 5.678], [5.622, 9.965, 6.291], [0.032, 8.929, 1.355], [7.738, 5.356, 10.478], [8.356, 7.996, 6.702], [0.469, 9.957, 5.223], [10.321, 10.179, 8.063], [3.962, 0.912, 3.227], [3.352, 6.676, 5.775], [3.345, 9.462, 4.636], [5.764, 5.817, 8.02], [9.128, 2.209, 7.349], [1.428, 7.852, 3.343], [1.379, 0.346, 2.727], [5.363, 6.7, 0.251], [5.871, 4.895, 5.1], [0.514, 6.977, 6.582], [10.487, 1.279, 0.125], [7.533, 10.377, 8.645], [8.903, 3.218, 1.724], [8.128, 2.819, 9.566], [3.336, 3.952, 6.744], [2.294, 10.108, 10.359], [7.155, 6.594, 2.482], [0.096, 4.509, 10.088], [2.557, 9.278, 7.454], [5.613, 3.452, 10.134], [4.479, 9.347, 1.631], [5.977, 2.157, 4.331], [5.94, 4.271, 2.228], [6.107, 7.461, 4.885], [2.611, 7.491, 0.55], [1.172, 4.791, 4.859], [9.311, 0.566, 2.872], [0.904, 3.955, 7.57], [3.761, 1.86, 0.895], [9.885, 6.401, 1.982], [3.233, 4.057, 9.724], [2.793, 1.514, 8.445], [0.599, 8.153, 9.405], [6.479, 3.008, 6.829], [8.221, 0.26, 5.583], [4.119, 6.702, 3.039], [6.49, 10.166, 3.757], [2.447, 6.267, 8.614], [8.888, 2.894, 4.648], [7.184, 8.926, 0.784], [6.653, 1.613, 1.853], [3.722, 3.597, 3.816], [7.784, 7.616, 9.324]], "Sn": [[7.772, 1.351, 3.899], [0.283, 10.004, 10.12], [10.536, 9.469, 3.326], [2.643, 8.25, 9.218], [7.219, 3.53, 0.716], [4.129, 10.553, 7.632], [3.004, 0.114, 1.584], [9.744, 3.613, 8.603], [7.231, 1.67, 8.122], [4.895, 2.57, 2.518], [4.804, 3.216, 5.611], [7.303, 9.006, 5.304], [1.956, 5.544, 6.652]], "Zn": [[2.11, 0.521, 4.676], [9.975, 0.729, 6.397], [5.273, 6.517, 6.341], [6.347, 9.17, 9.604], [6.313, 10.171, 1.812], [2.192, 4.511, 3.116], [8.807, 8.955, 8.337], [4.815, 5.21, 9.62], [7.705, 4.113, 5.673], [10.23, 4.593, 1.48], [0.782, 8.893, 6.855]]}}, "structure_relaxed_by_dft": {"cubic_cell_side_angstrom": 10.551, "positions_angstrom": {"Ga": [[0.149, 3.274, 4.602], [9.346, 6.493, 6.333], [5.772, 5.856, 3.497], [8.745, 6.693, 3.35], [4.075, 2.391, 9.667], [1.843, 5.115, 10.07], [7.232, 7.059, 0.643], [4.829, 0.044, 4.663], [7.425, 5.918, 8.689], [2.124, 2.547, 7.106], [3.057, 7.717, 4.278], [4.252, 7.527, 1.379], [0.977, 7.235, 1.577], [10.241, 1.814, 1.834]], "O": [[8.726, 5.13, 7.57], [8.897, 8.425, 3.98], [1.655, 5.366, 1.427], [8.79, 5.613, 4.843], [4.544, 9.014, 8.993], [0.689, 3.086, 2.811], [3.825, 1.326, 5.944], [5.301, 1.234, 8.72], [1.056, 1.957, 5.663], [5.621, 9.96, 6.296], [0.019, 8.936, 1.343], [7.737, 5.33, 10.472], [8.342, 7.984, 6.693], [0.47, 9.96, 5.201], [10.329, 10.175, 8.047], [3.928, 0.925, 3.228], [3.349, 6.675, 5.78], [3.342, 9.464, 4.628], [5.747, 5.806, 8.011], [9.125, 2.201, 7.34], [1.422, 7.86, 3.33], [1.354, 0.367, 2.7], [5.37, 6.692, 0.241], [5.878, 4.889, 5.109], [0.517, 6.974, 6.592], [10.48, 1.302, 0.101], [7.554, 10.351, 8.658], [8.892, 3.204, 1.735], [8.11, 2.794, 9.559], [3.337, 3.956, 6.744], [2.284, 10.102, 10.343], [7.142, 6.587, 2.481], [0.082, 4.517, 10.085], [2.556, 9.262, 7.441], [5.599, 3.45, 10.139], [4.475, 9.342, 1.633], [5.949, 2.129, 4.333], [5.94, 4.261, 2.239], [6.093, 7.459, 4.874], [2.609, 7.493, 0.548], [1.176, 4.808, 4.864], [9.292, 0.565, 2.867], [0.902, 3.949, 7.572], [3.749, 1.854, 0.894], [9.858, 6.403, 1.951], [3.217, 4.043, 9.695], [2.787, 1.497, 8.443], [0.591, 8.136, 9.41], [6.471, 2.991, 6.831], [8.197, 0.27, 5.59], [4.102, 6.679, 3.037], [6.483, 10.155, 3.749], [2.447, 6.267, 8.607], [8.872, 2.888, 4.646], [7.197, 8.919, 0.778], [6.64, 1.612, 1.853], [3.729, 3.611, 3.821], [7.793, 7.597, 9.309]], "Sn": [[7.758, 1.353, 3.895], [0.271, 10.005, 10.099], [10.515, 9.465, 3.314], [2.637, 8.244, 9.206], [7.213, 3.513, 0.721], [4.125, 10.536, 7.625], [2.994, 0.112, 1.579], [9.734, 3.594, 8.61], [7.236, 1.643, 8.103], [4.877, 2.572, 2.512], [4.808, 3.221, 5.617], [7.287, 9.001, 5.301], [1.957, 5.541, 6.66]], "Zn": [[2.111, 0.545, 4.65], [9.973, 0.733, 6.374], [5.27, 6.518, 6.336], [6.347, 9.133, 9.581], [6.314, 10.157, 1.8], [2.203, 4.538, 3.124], [8.828, 8.925, 8.326], [4.797, 5.203, 9.613], [7.71, 4.108, 5.697], [10.223, 4.582, 1.491], [0.788, 8.893, 6.814]]}}, "run_times": ["r²SCAN response to a field in our DFT code, 4 runs (96 to 101 atoms): 27 to 33 s each on one H100."]}